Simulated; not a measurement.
{"series": "Ta through openings in monolayer 1T-TiS₂", "what_changes": "the opening", "about": "These values are gathered from the members' own records, and the series may have further members that aren't given here. A pair of members is compared in the methods that have both. The methods disagree on it if two put it in opposite orders, each by more than any stated margin, and it's otherwise too close to tell if one is within that margin. Signs are counted likewise. A percentage is null where the mean size is within the margin. Agreement between methods doesn't show that they're right.", "quantities": [{"quantity": "the barrier for one neutral atom to pass through, from where it lands on the upper face (0 where it falls into the opening; a low one can hide a deep trap, as it leaves out the energy to get away), in eV", "methods_and_checks": ["Plane-wave PAW DFT in our DFT code, on a neutral, free-standing sheet. r²SCAN+rVV10 (in TaS₂ and NbS₂, rev-vdW-DF2) relaxed the minima and paths, which the learned potential PET-MAD-S 1.6 proposed, and the other functionals are single points at its structures. The barriers are unchecked, as we found no measured one for a metal's passage through a known opening. Against related measurements, mostly on supported sheets or bulk crystals, r²SCAN+rVV10 missed two of our marks. Taking a top under the free atom's energy plus 0.3 eV as passable, it gave 4 of 5 reported outcomes (3 of them inferred with DFT's help), but not the only one that was blocked, Au at bilayer silica. For K on graphene it gave a binding 46% (0.46 eV) stronger, and a height just over 7% lower, than those on graphite, against marks of 25% and 7%. It met our marks on 6 bond lengths in graphene's holes (1.2% off on average; 4 are EXAFS fits of N-doped carbon powders) and on adatoms' sites and magnetism (5 of 6 right, but not Co's site). The search can miss a lower path or minimum. A second one, with other random starts and twice the effort, moved 5 of 58 random cases' barriers by over 0.1 eV: one down by 0.4 eV (53%), and four up by 8 to 14%. Another learned potential led DFT to a barrier over 0.1 eV lower in 2 of 27 (by 4 to 5%), and to such a deeper minimum in 1 of 28 (by 7% of its binding). Cells about twice as large moved 10 barriers by 0.05 eV on average (1.5% of their mean, but 45% of the smallest), and their binding energies by up to 7%, though the cases that depend most on the k-mesh weren't among them. In 4 cases VASP, on the same structures, differed by up to 0.02 eV in the barrier (at most 8%) and up to 0.13 eV in the binding energy (29% of that one)."]}, {"quantity": "the atom's binding energy in the deepest minimum that was found at the opening with the sheet's atoms in their places, from the free atom (positive where it binds), in eV", "methods_and_checks": ["Plane-wave PAW DFT in our DFT code, on a neutral, free-standing sheet. r²SCAN+rVV10 (in TaS₂ and NbS₂, rev-vdW-DF2) relaxed the minima and paths, which the learned potential PET-MAD-S 1.6 proposed, and the other functionals are single points at its structures. The barriers are unchecked, as we found no measured one for a metal's passage through a known opening. Against related measurements, mostly on supported sheets or bulk crystals, r²SCAN+rVV10 missed two of our marks. Taking a top under the free atom's energy plus 0.3 eV as passable, it gave 4 of 5 reported outcomes (3 of them inferred with DFT's help), but not the only one that was blocked, Au at bilayer silica. For K on graphene it gave a binding 46% (0.46 eV) stronger, and a height just over 7% lower, than those on graphite, against marks of 25% and 7%. It met our marks on 6 bond lengths in graphene's holes (1.2% off on average; 4 are EXAFS fits of N-doped carbon powders) and on adatoms' sites and magnetism (5 of 6 right, but not Co's site). The search can miss a lower path or minimum. A second one, with other random starts and twice the effort, moved 5 of 58 random cases' barriers by over 0.1 eV: one down by 0.4 eV (53%), and four up by 8 to 14%. Another learned potential led DFT to a barrier over 0.1 eV lower in 2 of 27 (by 4 to 5%), and to such a deeper minimum in 1 of 28 (by 7% of its binding). Cells about twice as large moved 10 barriers by 0.05 eV on average (1.5% of their mean, but 45% of the smallest), and their binding energies by up to 7%, though the cases that depend most on the k-mesh weren't among them. In 4 cases VASP, on the same structures, differed by up to 0.02 eV in the barrier (at most 8%) and up to 0.13 eV in the binding energy (29% of that one)."], "members": [{"member": "no defect", "note": "In r²SCAN+rVV10 a minimum with an atom of the sheet out of its place lies 0.24 eV deeper.", "r²SCAN+rVV10": 7.53, "HSE06+rVV10": 7.23, "rev-vdW-DF2": 7.63, "RPBE": 6.93}, {"member": "one S vacancy in the upper face", "note": "At the landing from above the guest has pulled one of the sheet's atoms from its place, so the opening has changed.", "r²SCAN+rVV10": 6.94, "HSE06+rVV10": 6.77, "rev-vdW-DF2": 7.0, "RPBE": 6.35}]}]}